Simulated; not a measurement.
{"formula": "Sr2VCl6", "space_group": "P2_1/c", "property": "magnetic ground state among collinear orders", "method": {"name": "r²SCAN+U+rVV10 (U = 1 eV on V)", "program": "dft", "known_error": "On oxides and halides with a U in our tests, it told rightly whether a magnet has a net moment or is an antiferromagnet in 158 of 184, missed measured ordered moments by 0.3 μB on average, and gave an order to 10 of 11 that really have none. Its competing phases and elements may have used any of our builds. Put on one zero, their energies agreed within 0.13 meV per atom in nine of ten, but about one magnetic run in fifty ended in another state."}, "notes": ["The moments are spins alone, and a site's is that within a sphere whose radius is about 0.4 of its atom's shortest bond.", "In our tests on five chlorides and bromides, the gap in r²SCAN with a U was up to 1.5 eV too narrow."], "caution": "Some of these results are doubtful; see the notes after them.", "values": {"magnetic_order": "ferromagnetic", "kind_of_order_is_decided_in_this_method": false, "net_moment_μB_per_formula_unit": 3.0, "magnetisation_T": 0.16, "site_moments_μB": {"V": 2.46}, "list_of_orders": [{"order": "spins opposed in none of the V–V pairs at 6.42 Å, half at 6.71 Å and all at 7.49 Å", "energy_meV_per_magnetic_atom": -0.1}, {"order": "spins opposed in none of the V–V pairs at 6.42 Å, all at 6.71 Å and none at 7.49 Å", "energy_meV_per_magnetic_atom": -0.1}, {"order": "spins opposed in none of the V–V pairs at 6.42 Å, half at 6.71 Å and none at 7.49 Å", "energy_meV_per_magnetic_atom": 0.0}, {"order": "spins opposed in all of the V–V pairs at 6.42 Å, all at 6.71 Å and none at 7.49 Å", "energy_meV_per_magnetic_atom": 0.0}, {"order": "parallel spins", "energy_meV_per_magnetic_atom": 0}]}, "structure": {"cell": {"a": 6.415, "b": 7.493, "c": 11.127, "beta": 123.93}, "sites": [["Sr", "4e", 0.2844, 0.1082, 0.7454], ["V", "2a", 0, 0, 0], ["Cl", "4e", 0.144, 0.0273, 0.2558], ["Cl", "4e", 0.212, 0.7015, 0.0547], ["Cl", "4e", 0.378, 0.1675, 0.0543]], "relaxed_in": "r²SCAN+U+rVV10 (U = 1 eV on V)", "starting_structure": "a calculated one from the Alexandria database"}, "ground_state": {"method": "r²SCAN+U+rVV10", "program": "dft", "energy_above_hull_meV_per_atom": 0}, "notes_on_the_results": {"notes": ["By their coarse meshes of k-points, the list's energies can be several meV off.", "The lowest orders that were compared lie within 1 meV per magnetic atom of each other, so in this method the crystal would order only below about 10 K, if at all, unless other pairs of spins couple more strongly.", "The magnetic order is undecided, since the lowest states are too close to rank with confidence. One of them has opposed spins and no net moment, and the values are for another.", "No state is clearly lower than this one, of those found from nine collinear starts. The list's distances and energies, per V, are from rougher runs with fewer k-points, on the structure relaxed from parallel spins. With the two compared states relaxed and with the full k-points, the lowest of them lies 0.1 meV per V below this state, which is too little to count. The gap depends on the order: in r²SCAN+U+rVV10 and on the same k-points, another state, with opposed spins and no net moment, has a gap that is 0.12 eV wider. The list leaves out further states, from 0.0 up."]}}